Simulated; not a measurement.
{"formula": "NiRh2Pt", "space_group": "I4/mmm", "property": "magnetic ground state among collinear orders", "method": {"name": "r²SCAN", "program": "dft", "known_error": "On metals of V to Ni other than oxides and halides in our tests, it told rightly whether a magnet has a net moment or is an antiferromagnet in 82 of 96, made strong magnets' net moments 14% too large on average, and gave moments to 13 of 22 that have no magnetic order. Its competing phases and elements may have used any of our builds. Put on one zero, their energies agreed within 0.13 meV per atom in nine of ten, but about one magnetic run in fifty ended in another state."}, "notes": ["The moments are spins alone, and a site's is that within a sphere whose radius is about 0.4 of its atom's shortest bond.", "The values with spin–orbit coupling rest on a further run, with no atom moved and the spins started along c. All the others leave it out.", "Moments that are too large can reverse the polarisation's sign, as they do in iron.", "In our tests r²SCAN made most magnetic metals' net moments too large, a few by over half. A weak moment can be several times too large, and even a large one may not be real."], "caution": "Some of these results are doubtful; see the notes after them.", "structure": {"cell": {"a": 3.761, "c": 7.643}, "sites": [["Ni", "2a", 0, 0, 0], ["Rh", "4d", 0, 0.5, 0.25], ["Pt", "2b", 0, 0, 0.5]], "relaxed_in": "r²SCAN", "starting_structure": "a calculated one from the Alexandria database"}, "values": {"magnetic_order": "ferromagnetic", "kind_of_order_is_decided_in_this_method": true, "net_moment_μB_per_formula_unit": 2.32, "magnetisation_T": 0.5, "site_moments_μB": {"Ni": 1.0, "Rh": 0.57, "Pt": 0.29}, "spin_polarisation_at_fermi_level_percent": -11, "with_spin_orbit": {"sizes_of_spin_moments_μB": {"Ni": 0.99, "Rh": 0.55, "Pt": 0.27}, "net_spin_moment_μB_per_formula_unit": 2.25}, "without_it_on_the_same_k_points": {"sizes_of_spin_moments_μB": {"Ni": 1.01, "Rh": 0.58, "Pt": 0.3}, "net_spin_moment_μB_per_formula_unit": 2.35}, "list_of_orders": [{"order": "parallel spins", "energy_meV_per_magnetic_atom": 0}, {"order": "spins opposed in none of the Ni–Ni pairs at 3.76 Å, all at 4.66 Å and none at 5.31 Å (0.8 μB on Ni and no moment on Rh)", "energy_meV_per_magnetic_atom": 26}, {"order": "spins opposed in all of the Ni–Ni pairs at 3.76 Å, half at 4.66 Å and none at 5.31 Å (no moment on Rh)", "energy_meV_per_magnetic_atom": 27}, {"order": "spins opposed in half of the Ni–Ni pairs at 3.76 Å, half at 4.66 Å and all at 5.31 Å (0.1 μB on Rh)", "energy_meV_per_magnetic_atom": 29}]}, "ground_state": {"method": "r²SCAN", "program": "dft", "energy_above_hull_meV_per_atom": 47}, "notes_on_the_results": {"notes": ["By their coarse meshes of k-points, the list's energies can be several meV off.", "The polarisation is averaged over about 0.1 eV, and is negative since it favours the minority spin.", "This is the lowest state found from 12 collinear starts. The list's distances and energies, per Ni or Rh atom, are from rougher runs with fewer k-points, on the structure relaxed from parallel spins. With the two compared states relaxed and with the full k-points, the best other state lies 21 meV per Ni or Rh atom higher. The list leaves out further states, from +29 up."]}}